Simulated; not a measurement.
{"formula": "Li5AlO4", "space_group": "Pbca", "property": "point defect", "of": {"defect": "Li vacancy", "site": ["Li", "8c", 0.1384, 0.1018, 0.3856]}, "method": {"name": "r²SCAN supercell at one k-point, searched from several starting structures in PBEsol, corrected for its size, and set against HSE06's band edges", "program": "VASP 6.6.1, with our DFT code for the band edges and the permittivity, and pydefect 0.10.1 for the correction", "known_error": "This sort of defect wasn't checked systematically, but donors' levels deeper than 0.1 eV were 0.4 eV from measured ones on average, and anion vacancies' 0.6 eV, and localised holes were up to 0.8 eV too deep; formation energies were 0.5 eV off for Schottky and Frenkel pairs, nearly all in halides, and a like calculation of neutral oxygen vacancies was 0.8 eV off."}, "notes": ["The remaining notes are on the crystal's structure and ground state.", "The gap in r²SCAN is typically 20 to 30% too narrow, by our tests."], "caution": "Some of these results are doubtful; see the notes after them.", "structure": {"cell": {"a": 8.909, "b": 9.066, "c": 9.032}, "sites": [["Li", "8c", 0.0992, 0.1445, 0.1269], ["Li", "8c", 0.1026, 0.6589, 0.8816], ["Li", "8c", 0.1315, 0.621, 0.1466], ["Li", "8c", 0.1384, 0.1018, 0.3856], ["Li", "8c", 0.1669, 0.6196, 0.6058], ["Al", "8c", 0.1162, 0.123, 0.8559], ["O", "8c", 0.0005, 0.2425, 0.9632], ["O", "8c", 0.0061, 0.5104, 0.7474], ["O", "8c", 0.2321, 0.243, 0.7519], ["O", "8c", 0.2387, 0.038, 0.9855]], "relaxed_in": "r²SCAN", "starting_structure": "a calculated one from the Materials Project"}, "values": {"host_band_gap_eV": 6.63, "stable_charges": [0, -1], "further_charges_may_be_stable": true, "transition_levels": [{"charges": "0/-1", "above_valence_band_eV": 1.96, "below_conduction_band_eV": 4.67, "kind": "hole localised at the defect"}], "formation_energy_with_fermi_level_at_valence_band_top_eV": {"0": 1.68, "-1": 3.64}, "formation_energy_with_fermi_level_in_mid_gap_eV": 0.32, "growth_for_these_energies": {"favours_the_defect": "most", "chemical_potentials_from_elements_at_0_K_eV": {"Li": -2.47}, "in_equilibrium_with": ["O₂ gas at 1000 K and 1 bar", "solid LiAlO₂ from the Materials Project"]}, "opposite_growth": {"chemical_potentials_from_elements_at_0_K_eV": {"Li": -0.07}, "in_equilibrium_with": ["solid Li₂O from the Materials Project", "solid Li₃Al₂ from the Materials Project"], "adds_to_formation_energy_eV": 2.4}, "unpaired_electrons": {"0": 1, "-1": 0}, "capture_of_a_carrier": {"charge_before": 0, "captures": "electron", "zero_phonon_line_eV": 4.67, "relaxation_energy_eV": 1.21, "mean_phonon_energy_meV": 79, "huang_rhys_factor": 15.4, "classical_barrier_to_nonradiative_capture_eV": 2.46, "emission_peak_if_radiative_eV": 3.45, "emission_width_at_300_K_eV": 0.76}}, "ground_state": {"method": "r²SCAN", "program": "our DFT code", "energy_above_hull_meV_per_atom": 0, "magnetic_order": "none"}, "notes_on_the_results": {"notes": ["Charges from +1 to −1 were calculated, in a supercell of 80 atoms whose images lie 8.9 Å apart. There, at one mean-value k-point, away from Γ, VASP relaxed 15 defect structures with PBEsol, and then, with r²SCAN, the best at each charge that the defect held. A relaxation stops, often at its first step in the second functional, once it is predicted to gain under 4 meV more in the first or 8 meV in the second, and that gain is counted. One that runs out of steps may have up to 50 meV left. The size correction (after Kumagai and Oba) uses a static permittivity of 6.5 to 7.0 by axis. Of three sites it is on the one that is lowest at a charge of −1, by 0.01 and 0.17 eV in PBEsol. Its other charges were started only there, and on another site its levels may differ. Of the five sites that Li has, only three were calculated.", "Aligned by the mean electrostatic potential, HSE06's valence-band top lies 0.83 eV below r²SCAN's, and its conduction-band bottom 0.18 eV above r²SCAN's, whose gap is 5.62 eV with the supercell's settings. Unless it is said below, a deep level stays put while those edges move, so its depth changes by that edge's shift.", "At the level (0/−1) the hole is localised on a single O (one with 1 Al and 4 Li neighbours). Its energy is taken from the orbital that it empties, in the distorted cell with that orbital filled, since r²SCAN would spread it out, and moves with the valence-band top from r²SCAN to HSE06. It isn't known whether the defect can turn positive, since no starting structure put a second hole into the first one's distortion.", "At a charge of −1, its 4 nearest O (at first 1.90 to 2.03 Å away) move about 0.1 Å outwards. At a charge of 0 the defect has the localised hole. 81% of its orbital is on one O. The O's bond to Al, of 1.76 Å, lengthens by 0.09 Å, and its 4 bonds to Li, of 1.87 to 1.94 Å, lengthen by between 0.10 and 0.15 Å. Farther out, one Li at 3.06 Å moves most, by 0.34 Å outwards.", "At a charge of 0 the defect can capture an electron from the conduction-band bottom, which frees 4.67 eV. The atoms then move, by 1.5 amu^½ Å in mass-weighted distance, and give 1.21 eV to phonons, so the emission peaks at 3.45 eV. Of that relaxation, 0.47 eV is the correction for the cell's size, mostly for the ions' polarisation beyond it. The motion and its forces are only those within the cell. By the forces that set off that motion, the phonons' mean energy is 79 meV, and so the Huang–Rhys factor is 15. That makes the band 0.73 eV wide at half its height in the cold, and 0.76 eV at 300 K. The two states' parabolas cross 2.5 eV up, which is the classical barrier to capture without light. Any error in HSE06's gap passes into these energies. Stiff modes rule the phonons' mean energy, so the Huang–Rhys factor is a lower bound. In our tests in GaN, this method's emission peaks were 0.15 to 0.9 eV too low.", "By this method a hole also traps itself in the perfect crystal, by 0.85 eV, so no more than the rest of its depth binds it to the defect.", "With the Fermi level at the valence-band top, the formation energy is 2.88 eV at a charge of +1. By these runs that charge is never stable, and in a larger cell the defect may not keep it.", "O₂ is taken as no richer than at 1000 K and 1 bar, and all else is at 0 K. With the Fermi level less than 2.99 eV below the conduction-band bottom its energy is below zero, so it would form until it had pushed the Fermi level back.", "HSE06 often makes so wide a gap too narrow, by a few tenths of an eV or, in the widest, by over 2 eV, so levels may lie further from one edge or both than is given, and one just inside the true gap may be missed. The edges' error also passes into the formation energies of charged states, and of those with a shallow or localised carrier."]}, "run_times": {"this_property": ["Our DFT code, r²SCAN single point (80 atoms, 3×3×3 k-mesh): 9 s on 16 vCPUs (AMD EPYC).", "Our DFT code, HSE06 single point (80 atoms, 8 k-points): 1.8 min on 32 vCPUs (AMD EPYC).", "Our DFT code, r²SCAN single point with band energies (80 atoms, 36 k-points, bands at 4 k-points): 13 s on 16 vCPUs (AMD EPYC).", "Our DFT code, r²SCAN DFPT Γ-point phonons, permittivity and Born charges with their ground state (80 atoms, 3×3×3 k-mesh, further k-points of its own for the field's response): 3.8 min on 16 vCPUs (AMD EPYC).", "pydefect, finite-size charge corrections, 21 runs: 2 to 4 s each on 4 vCPUs (Intel Xeon), summing to 52 s.", "Its runs, timed or not, include those on the perfect crystal, and any on an element, but not those behind its hull of competing phases."]}}